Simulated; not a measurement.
{"series": "Loss of NHtBu from Sn(NHtBu)Z3 as a radical, in the gas", "what_changes": "the ligand Z, which stays", "about": "These values are gathered from the members' own records, and the series may have further members that aren't given here. A pair of members is compared in the methods that have both. The methods disagree on it if two put it in opposite orders, each by more than any stated margin, and it's otherwise too close to tell if one is within that margin. Signs are counted likewise. A percentage is null where the mean size is within the margin. Agreement between methods doesn't show that they're right.", "quantities": [{"quantity": "the reaction's enthalpy at 298 K, in kJ/mol", "methods_and_checks": ["Single points, in Gaussian bases, on PBE0-D3(BJ) structures, with shared vibrational and spin–orbit terms. CCSD(T) is in a triple-zeta basis, with MP2's correction to quadruple zeta. A member may never have been made. The check that follows covers only the members that are marked as within it. On 36 measured main-group bond enthalpies (nearly all to H, halogens or alkyls, and none of them to Ga or In), ωB97M-V is off by a mean of 10 kJ/mol (3.1%), and passes the marks that were set beforehand."], "members": [{"member": "SnH3(NHtBu) (Z = H)", "ωB97M-V": 282.3, "PBE0-D3(BJ)": 270.3, "r²SCAN-D4": 257.4, "ωB97M(2)": 290.4, "CCSD(T)": 287.6}, {"member": "SnMe3(NHtBu) (Z = Me)", "ωB97M-V": 299.8, "PBE0-D3(BJ)": 284.8, "r²SCAN-D4": 271.8, "ωB97M(2)": 306.9, "CCSD(T)": 305.4}, {"member": "SnCl3(NHtBu) (Z = Cl)", "ωB97M-V": 281.9, "PBE0-D3(BJ)": 266.6, "r²SCAN-D4": 253.0, "ωB97M(2)": 293.2, "CCSD(T)": 290.4}, {"member": "Sn(NHtBu)4 (Z = NHtBu, tert-butylamido)", "ωB97M-V": 278.9, "PBE0-D3(BJ)": 254.4, "r²SCAN-D4": 228.9, "ωB97M(2)": 280.9}], "agreement": {"margin": 4.0, "all methods": {"on_each_member's_sign": {"agree": 4, "disagree": 0}, "on_each_pair's_order": {"agree": 3, "disagree": 0, "too_close_to_tell": 3}}, "PBE0-D3(BJ) against ωB97M-V": {"on_each_member's_sign": {"agree": 4, "disagree": 0}, "on_each_pair's_order": {"agree": 3, "disagree": 0, "too_close_to_tell": 3}, "mean_difference": -16.7, "mean_absolute_difference_as_percent_of_the_mean_size": 5.8, "mean_absolute_difference_in_changes_between_members_as_percent_of_their_mean_size": 59.9}, "r²SCAN-D4 against ωB97M-V": {"on_each_member's_sign": {"agree": 4, "disagree": 0}, "on_each_pair's_order": {"agree": 3, "disagree": 0, "too_close_to_tell": 3}, "mean_difference": -32.9, "mean_absolute_difference_as_percent_of_the_mean_size": 11.5, "mean_absolute_difference_in_changes_between_members_as_percent_of_their_mean_size": 120.8}, "ωB97M(2) against ωB97M-V": {"on_each_member's_sign": {"agree": 4, "disagree": 0}, "on_each_pair's_order": {"agree": 3, "disagree": 0, "too_close_to_tell": 3}, "mean_difference": 7.12, "mean_absolute_difference_as_percent_of_the_mean_size": 2.5, "mean_absolute_difference_in_changes_between_members_as_percent_of_their_mean_size": 45.8}, "CCSD(T) against ωB97M-V": {"on_each_member's_sign": {"agree": 3, "disagree": 0}, "on_each_pair's_order": {"agree": 2, "disagree": 0, "too_close_to_tell": 1}, "mean_difference": 6.47, "mean_absolute_difference_as_percent_of_the_mean_size": 2.2, "mean_absolute_difference_in_changes_between_members_as_percent_of_their_mean_size": 17.9}}}, {"quantity": "the length of the bond that breaks, in Å", "methods_and_checks": ["Relaxed in PBE0-D3(BJ), in the DFT code. On 33 measured gas-phase bond lengths, PBE0-D3(BJ) is off by a mean of 0.009 Å (0.5%), and passes the marks that were set beforehand."], "members": [{"member": "SnH3(NHtBu) (Z = H)", "PBE0-D3(BJ)": 2.032}, {"member": "SnMe3(NHtBu) (Z = Me)", "PBE0-D3(BJ)": 2.043}, {"member": "SnCl3(NHtBu) (Z = Cl)", "PBE0-D3(BJ)": 1.991}, {"member": "Sn(NHtBu)4 (Z = NHtBu, tert-butylamido)", "PBE0-D3(BJ)": 2.032}]}]}